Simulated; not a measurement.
{"material": "amorphous Sc₀.₈Si₀.₂O₁.₁₆N₀.₂₉ on GaN", "family": "amorphous insulators on GaN and silicon carbide", "design": {"channel": "GaN", "host": "Sc", "guest": "Si", "share": 0.2, "nitrogen": 0.2}, "what": "one cell of amorphous Sc₀.₈Si₀.₂O₁.₁₆N₀.₂₉", "formula": "Sc36N14O51Si9", "method": "Quenched from the melt with the learned potential PET-MAD, which also gave the vibrations, and relaxed with its cell in r²SCAN (our DFT code). The gap with vibrations is from one snapshot, so its difference from the gap at rest is noisy. A gap is at Γ. It passes over one filled level for every 20 anions, and up to as many empty ones that are spread over fewer than ten atoms. Our DFT code is version 0.2.0, and VASP is version 6.6.1, in our patched build r10. PET-MAD gives forces in two ways, as the gradient of its energy and by a quicker direct prediction, which needn't agree with it. This cell was quenched with the gradient, and the glasses in the method's own check against measurements with the direct forces. The optical permittivity is from r²SCAN in VASP.", "check_against_measurements": {"summary": "Barriers for holes were compared with 18 photoemission values from three groups, mostly of simple oxides on GaN. A change of insulator within one group's values was 0.63 eV off, against 1.03 eV for predicting no change, but among the metal oxides alone it was hardly better than predicting no change. Barriers for electrons failed the same check (1.6 eV off, no better than no change), and oxynitrides, the interface's own dipole and the other properties are unchecked.", "properties": {"barrier for holes": {"bar": "missed, with an error in a change of 0.63 eV, where 0.5 was allowed and predicting no change gives 1.03", "least_change_taken_as_resolved": "0.65 eV"}}, "failed": {"barrier for electrons": "an error in a change of 1.63 eV, against a bar of 0.50 and 1.60 for predicting no change"}}, "known_limit": "Against 12 measured cases on GaN and SiC, ten of this method's conduction edges were within about 0.8 eV, as often high as low. MgO's was about 3 eV too low, and that of an oxide of Al and Ti 1.5 eV too high. So a change in the barrier for electrons between insulators was no better than predicting none.", "caveats": ["By our own rule, a cell is partly crystallised if its cations' strongest Bragg peak is over half a perfect crystal's. Glassy ones have 0.15 to 0.4 of it, and some lie between.", "The hybrid's gaps of these glasses can miss those of real films by about 2 eV either way. Silica's is 9.9 eV against a measured 8.9 (Afanas'ev and Stesmans, 2000), and MgO's barriers on GaN are 2.3 eV for holes and 0.1 for electrons, against a measured 1.2 and 2.8 (Supardan and colleagues, 2019)."], "quench_ps": 14.1, "partly_crystallised": false, "density_g_cm3": 3.536, "optical_permittivity_zz": 4.281, "gap_ev": {"r2scan": 3.697, "hse06": 4.766, "dielectric_dependent_pbe0": 5.376, "dielectric_dependent_pbe0_with_vibrations": 5.28}, "cations": {"Sc": {"anions_around": 5.806, "median_bond_angstrom": 2.135}, "Si": {"anions_around": 4.0, "median_bond_angstrom": 1.681}}, "largest_force_left_ev_angstrom": 0.043, "structure_from_learned_potential": {"lattice_angstrom": [[11.102, 0.0, 0.0], [0.0, 11.102, 0.0], [0.0, 0.0, 11.102]], "sites_fractional": [["O", 0.285, 0.8508, 0.1291], ["Sc", 0.4908, 0.1519, 0.3903], ["O", 0.5601, 0.9201, 0.1612], ["N", 0.8287, 0.3731, 0.2811], ["N", 0.2305, 0.5398, 0.9338], ["Sc", 0.1024, 0.6362, 0.8281], ["Sc", 0.516, 0.4246, 0.4099], ["Sc", 0.8274, 0.7195, 0.8285], ["Sc", 0.1414, 0.3893, 0.9853], ["O", 0.043, 0.7508, 0.1662], ["Sc", 0.414, 0.0026, 0.1048], ["O", 0.4742, 0.4088, 0.9995], ["N", 0.811, 0.0267, 0.0688], ["O", 0.8987, 0.8993, 0.8674], ["O", 0.97, 0.6893, 0.6984], ["Si", 0.579, 0.7139, 0.8944], ["Sc", 0.2596, 0.5639, 0.5589], ["O", 0.5994, 0.0011, 0.4167], ["Si", 0.4789, 0.6906, 0.4025], ["O", 0.5716, 0.9394, 0.6544], ["Sc", 0.452, 0.9147, 0.5154], ["Sc", 0.0676, 0.7826, 0.5536], ["Sc", 0.5739, 0.6021, 0.6275], ["O", 0.67, 0.172, 0.2048], ["N", 0.1452, 0.6154, 0.4227], ["N", 0.7048, 0.0643, 0.8539], ["O", 0.3732, 0.7915, 0.3816], ["Sc", 0.9966, 0.0251, 0.7577], ["N", 0.8801, 0.0154, 0.3103], ["O", 0.1229, 0.143, 0.4168], ["Si", 0.9644, 0.3479, 0.2169], ["Sc", 0.6393, 0.4775, 0.0301], ["O", 0.5558, 0.6526, 0.2834], ["O", 0.9137, 0.2326, 0.51], ["O", 0.2385, 0.3236, 0.1286], ["Sc", 0.3098, 0.683, 0.0363], ["N", 0.991, 0.2083, 0.1654], ["Sc", 0.9343, 0.8235, 0.3064], ["N", 0.8262, 0.0159, 0.6261], ["O", 0.041, 0.3819, 0.8177], ["Sc", 0.0719, 0.3015, 0.4944], ["O", 0.8874, 0.7807, 0.488], ["O", 0.667, 0.5974, 0.8741], ["O", 0.4529, 0.2854, 0.5175], ["Sc", 0.1722, 0.1522, 0.2067], ["Sc", 0.9381, 0.6183, 0.1072], ["Sc", 0.3145, 0.8194, 0.7771], ["Sc", 0.5139, 0.2785, 0.6771], ["N", 0.6791, 0.8268, 0.9336], ["O", 0.48, 0.7237, 0.7841], ["O", 0.9541, 0.4765, 0.5073], ["Sc", 0.2395, 0.4577, 0.2598], ["O", 0.7254, 0.7193, 0.6716], ["Sc", 0.6993, 0.9872, 0.2632], ["Sc", 0.8437, 0.6131, 0.5782], ["N", 0.2575, 0.3008, 0.8501], ["O", 0.4361, 0.1394, 0.7573], ["O", 0.1276, 0.1955, 0.6632], ["Si", 0.777, 0.9511, 0.938], ["O", 0.4858, 0.4543, 0.7174], ["O", 0.1911, 0.7738, 0.9101], ["O", 0.3879, 0.9402, 0.905], ["O", 0.738, 0.3392, 0.9617], ["Sc", 0.1521, 0.9217, 0.0202], ["Sc", 0.7825, 0.3582, 0.5262], ["O", 0.6515, 0.2736, 0.4098], ["N", 0.0716, 0.3969, 0.3232], ["O", 0.148, 0.0158, 0.8517], ["O", 0.248, 0.0825, 0.0546], ["O", 0.1841, 0.4097, 0.6259], ["Si", 0.6965, 0.3017, 0.2696], ["O", 0.0979, 0.8603, 0.391], ["Sc", 0.6796, 0.172, 0.0152], ["Sc", 0.7167, 0.8767, 0.5641], ["O", 0.3944, 0.136, 0.2334], ["O", 0.5676, 0.7602, 0.5001], ["Si", 0.0219, 0.5317, 0.3876], ["O", 0.8082, 0.4593, 0.6886], ["O", 0.9472, 0.6287, 0.9285], ["O", 0.3792, 0.3692, 0.307], ["Si", 0.7717, 0.1195, 0.7223], ["Sc", 0.2174, 0.0595, 0.5592], ["O", 0.3624, 0.0583, 0.4612], ["N", 0.6007, 0.4062, 0.2132], ["Sc", 0.4349, 0.2957, 0.1417], ["O", 0.4986, 0.1468, 0.0123], ["Sc", 0.3747, 0.4477, 0.8623], ["O", 0.2113, 0.69, 0.6775], ["O", 0.7495, 0.6043, 0.1164], ["O", 0.9977, 0.4433, 0.1025], ["O", 0.0648, 0.9614, 0.6026], ["O", 0.0556, 0.9954, 0.1515], ["Sc", 0.5344, 0.9989, 0.8134], ["Sc", 0.9468, 0.0583, 0.4757], ["Sc", 0.6277, 0.7571, 0.1438], ["Sc", 0.7318, 0.5505, 0.2975], ["O", 0.8951, 0.1828, 0.784], ["Sc", 0.2088, 0.7645, 0.2848], ["O", 0.9182, 0.6044, 0.3083], ["Si", 0.9265, 0.0667, 0.1705], ["O", 0.4988, 0.6799, 0.0161], ["O", 0.6955, 0.2375, 0.6715], ["O", 0.2763, 0.6153, 0.193], ["Si", 0.1548, 0.3196, 0.7406], ["Sc", 0.2985, 0.1181, 0.8813], ["O", 0.7577, 0.8087, 0.255], ["N", 0.6862, 0.5213, 0.4839], ["Sc", 0.8558, 0.3595, 0.8201], ["N", 0.4301, 0.5736, 0.49], ["O", 0.31, 0.9163, 0.634]]}, "structure_after_r2scan": {"lattice_angstrom": [[10.877, -0.217, -0.121], [-0.217, 11.094, 0.108], [-0.121, 0.108, 11.228]], "sites_fractional": [["O", 0.2753, 0.8443, 0.1318], ["Sc", 0.473, 0.1603, 0.3894], ["O", 0.5564, 0.9184, 0.1484], ["N", 0.833, 0.3761, 0.2671], ["N", 0.2356, 0.5364, 0.9426], ["Sc", 0.0999, 0.6202, 0.8293], ["Sc", 0.5203, 0.4249, 0.4089], ["Sc", 0.8308, 0.7235, 0.8293], ["Sc", 0.1478, 0.3815, 0.9884], ["O", 0.039, 0.7591, 0.1512], ["Sc", 0.4022, 0.9905, 0.0988], ["O", 0.4803, 0.4018, 0.9974], ["N", 0.8048, 0.0376, 0.0728], ["O", 0.9129, 0.9129, 0.8866], ["O", 0.9753, 0.6995, 0.7034], ["Si", 0.5758, 0.7183, 0.8959], ["Sc", 0.2664, 0.5667, 0.5682], ["O", 0.5805, 0.0094, 0.4016], ["Si", 0.4851, 0.6906, 0.3961], ["O", 0.5736, 0.9379, 0.6397], ["Sc", 0.4472, 0.9131, 0.5064], ["Sc", 0.0864, 0.7935, 0.5501], ["Sc", 0.5809, 0.5977, 0.6194], ["O", 0.6492, 0.182, 0.1955], ["N", 0.1463, 0.6278, 0.4392], ["N", 0.6995, 0.0613, 0.8552], ["O", 0.3812, 0.7912, 0.37], ["Sc", 0.0009, 0.0347, 0.7521], ["N", 0.8705, 0.0268, 0.3157], ["O", 0.122, 0.1464, 0.441], ["Si", 0.9735, 0.3501, 0.2179], ["Sc", 0.6451, 0.4799, 0.0298], ["O", 0.5597, 0.653, 0.28], ["O", 0.9087, 0.2385, 0.5116], ["O", 0.248, 0.3145, 0.1267], ["Sc", 0.3059, 0.6803, 0.041], ["N", 1.0, 0.2113, 0.169], ["Sc", 0.9352, 0.8374, 0.3026], ["N", 0.828, 0.0207, 0.6383], ["O", 0.049, 0.3937, 0.8168], ["Sc", 0.0751, 0.3035, 0.4986], ["O", 0.8902, 0.7864, 0.4847], ["O", 0.6585, 0.6017, 0.8714], ["O", 0.4627, 0.2907, 0.5252], ["Sc", 0.1807, 0.1372, 0.1938], ["Sc", 0.9414, 0.612, 0.1051], ["Sc", 0.2874, 0.8367, 0.7825], ["Sc", 0.5053, 0.2764, 0.6861], ["N", 0.6861, 0.8275, 0.935], ["O", 0.4779, 0.7543, 0.7908], ["O", 0.9521, 0.4801, 0.5053], ["Sc", 0.2524, 0.4413, 0.2579], ["O", 0.7303, 0.7187, 0.6707], ["Sc", 0.6865, 0.994, 0.2611], ["Sc", 0.8556, 0.6191, 0.5798], ["N", 0.268, 0.3011, 0.8477], ["O", 0.4339, 0.1168, 0.7458], ["O", 0.1105, 0.1985, 0.6762], ["Si", 0.7813, 0.9576, 0.9442], ["O", 0.4835, 0.4601, 0.7148], ["O", 0.1758, 0.7677, 0.9169], ["O", 0.3907, 0.9366, 0.9127], ["O", 0.7366, 0.3403, 0.9615], ["Sc", 0.1221, 0.8938, 0.0387], ["Sc", 0.7801, 0.3589, 0.5334], ["O", 0.6523, 0.2753, 0.4031], ["N", 0.0796, 0.4054, 0.3282], ["O", 0.1851, 0.0015, 0.794], ["O", 0.2231, 0.0642, 0.0383], ["O", 0.1907, 0.4064, 0.6251], ["Si", 0.6947, 0.3066, 0.2648], ["O", 0.1055, 0.862, 0.3833], ["Sc", 0.6704, 0.1723, 0.009], ["Sc", 0.7238, 0.8731, 0.5642], ["O", 0.3728, 0.1182, 0.2281], ["O", 0.575, 0.7613, 0.4938], ["Si", 0.0281, 0.5369, 0.3908], ["O", 0.81, 0.4641, 0.691], ["O", 0.9358, 0.6125, 0.9252], ["O", 0.3874, 0.3389, 0.3107], ["Si", 0.7697, 0.1237, 0.7286], ["Sc", 0.221, 0.058, 0.5895], ["O", 0.3599, 0.0654, 0.4819], ["N", 0.601, 0.416, 0.2132], ["Sc", 0.4433, 0.2868, 0.1381], ["O", 0.4803, 0.1501, 0.009], ["Sc", 0.3824, 0.4581, 0.8639], ["O", 0.2206, 0.6724, 0.6984], ["O", 0.7538, 0.6114, 0.1164], ["O", 0.0137, 0.4439, 0.1035], ["O", 0.055, 0.9652, 0.5974], ["O", 0.0416, 0.9894, 0.1662], ["Sc", 0.5374, 0.9676, 0.8028], ["Sc", 0.9457, 0.0679, 0.4791], ["Sc", 0.6308, 0.7595, 0.1405], ["Sc", 0.7371, 0.5538, 0.2956], ["O", 0.8942, 0.1899, 0.7941], ["Sc", 0.2122, 0.7563, 0.2913], ["O", 0.9287, 0.6087, 0.3037], ["Si", 0.9216, 0.075, 0.1776], ["O", 0.4964, 0.6753, 0.0153], ["O", 0.6914, 0.2391, 0.6762], ["O", 0.2703, 0.6069, 0.1985], ["Si", 0.1571, 0.322, 0.7433], ["Sc", 0.314, 0.1151, 0.8816], ["O", 0.7552, 0.8174, 0.2552], ["N", 0.6893, 0.5226, 0.4826], ["Sc", 0.8579, 0.3673, 0.8249], ["N", 0.4304, 0.5713, 0.4798], ["O", 0.285, 0.8824, 0.6071]]}, "run_times": ["r²SCAN and HSE06 on the channel's crystal in our DFT code (4 atoms): 11 s on 16 vCPUs (Intel Xeon).", "melt and quench of the insulator on the channel with PET-MAD, 10 runs (299 atoms): 839 to 1,743 s each on 16 vCPUs (AMD EPYC, Intel Xeon).", "r²SCAN relaxation of the stack in our DFT code, 10 runs (389 atoms): 345 to 870 s each on 16 vCPUs (AMD EPYC, Intel Xeon).", "melt, quench and vibrations of the glass with PET-MAD, on its energy's gradient, 6 runs (110 atoms): 2,715 to 3,529 s each on 4 vCPUs (AMD EPYC, Intel Xeon).", "r²SCAN relaxation of the glass in our DFT code, 6 runs (110 atoms): 103 to 749 s each on 16 vCPUs (AMD EPYC, Intel Xeon).", "levels of the glass in our DFT code, once with HSE06 and twice with dielectric-dependent PBE0, 6 runs (110 atoms): 242 to 1,121 s each on 16 vCPUs (AMD EPYC, Intel Xeon)."]}